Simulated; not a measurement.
{"formula": "CaPd4P2", "space_group": "P4_2/mnm", "property": "plasma frequency and Fermi velocity", "method": {"name": "r²SCAN", "program": "The DFT code and BoltzTraP2 26.3.1", "known_error": "In our tests on 28 metals, its plasma frequencies missed the measured ones by 13% in the median and were mostly too high, most of all in the magnets Fe and FeSn, at 1.7 and 2.6 times the measured."}, "notes": ["BoltzTraP2 interpolated the bands from 616 irreducible k-points. The sums over the Fermi surface are at 300 K, without spin–orbit coupling. The plasma frequency is Drude's, unscreened. All electrons are taken to have one mean free path λ, which isn't calculated. Correlations that make electrons heavier are left out."], "caution": "The crystal's structure or ground state is in some doubt; see the notes after the results.", "values": {"plasma_frequency_eV": 3.77, "rms_fermi_velocity_1e5_m_per_s": 4.09, "resistivity_times_mean_free_path_1e-16_ohm_m2": 15.7, "lowest_plasma_frequency_eV": 3.52, "highest_plasma_frequency_eV": 4.23, "resistivity_times_mean_free_path_along_best_axis_1e-16_ohm_m2": 13.1, "resistivity_times_mean_free_path_along_worst_axis_1e-16_ohm_m2": 17.4}, "structure": {"cell": {"a": 7.776, "c": 3.715}, "sites": [["Ca", "2a", 0, 0, 0], ["Pd", "8i", 0.1781, 0.5743, 0], ["P", "4f", 0.2723, 0.2723, 0]], "relaxed_in": "r²SCAN", "starting_structure": "a calculated one from the Alexandria database"}, "ground_state": {"method": "r²SCAN", "program": "dft", "energy_above_hull_meV_per_atom": 36, "magnetic_order": "none"}, "notes_on_the_results": {"notes": ["The plasma frequency is 3.52 eV in the ab plane and 4.23 along c, with a root mean square of 3.77. On their own k-mesh, these sums have 0.52 states per eV and atom at the Fermi level.", "The resistivity times λ is 17.4 × 10⁻¹⁶ Ω m² in the ab plane and 13.1 along c, with a harmonic mean of 15.7.", "The remaining notes are on the crystal's structure and ground state.", "The crystal lies 36 meV per atom above another structure of this formula, one built by analogy with a form of CePt₄P₂, in space group Pnma."]}, "run_times": {"this_property": ["r²SCAN single point with band energies (14 atoms, 192 k-points, bands at 48 k-points): 22 s on 4 vCPUs (AMD EPYC).", "r²SCAN single point with band energies, 6 runs (14 atoms, 192 k-points): from 13 s (bands at 105 k-points) to 29 s (bands at 616 k-points) on 16 vCPUs (AMD EPYC), summing to 1.9 min.", "BoltzTraP2, band interpolation and Boltzmann transport, 4 runs (14 atoms, 8 bands): from 3 s (48 irreducible k-points) to 6 s (616 irreducible k-points) on 4 vCPUs (AMD EPYC), summing to 17 s.", "Together these used 34 vCPU-minutes."]}}